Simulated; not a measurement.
{"series": "Ti(CH3CH(CH2)CH3)F3* → Ti(CH3C(CH2)CH3)F3* + H* (CH3CH(CH2)CH3 is isobutyl, C4H9), on the clean faces of conductors", "what_changes": "the face", "about": "These values are gathered from the members' own records, and the series may have further members that aren't given here. A pair of members is compared in the methods that have both. The methods disagree on it if two put it in opposite orders, each by more than any stated margin, and it's otherwise too close to tell if one is within that margin. Signs are counted likewise. A percentage is null where the mean size is within the margin. Agreement between methods doesn't show that they're right.", "quantities": [{"quantity": "the reaction's energy, in eV", "methods_and_checks": ["Plane-wave PAW DFT. rev-vdW-DF2 made the structures and vibrations, from starts that learned potentials proposed, and r²SCAN+rVV10, optB88-vdW and RPBE are single points on those structures. optB88-vdW is close kin to rev-vdW-DF2, so their agreement shows little, and RPBE has no dispersion, so it binds large fragments too weakly. A star marks what is adsorbed. Each fragment is alone in its cell on a clean face, where a film that grows is crowded and rough. Energies are electronic, with no zero-point energy unless they say so. Against 9 binding energies of H, O and small molecules on Ru, Rh and Ir, derived from measurements, the mean absolute error was 0.33 eV (29% of the mean size) in rev-vdW-DF2, 0.49 (43%) in r²SCAN+rVV10, 0.33 (29%) in optB88-vdW and 0.29 (25%) in RPBE. In rev-vdW-DF2, all of them were too strong. RPBE's error is mostly that of NH₃ and two alkanes, which it binds too weakly or not at all. In rev-vdW-DF2, 7 differences between them of over 0.2 eV (0.61 on average) were 25% off, and 100% had the right sign. So rev-vdW-DF2 missed our pass mark (0.2 eV and 25%, with differences under 50% off and 85% right in sign). Trends between faces are barely tested. No measured case had a halogen, a precursor or a large ligand, or was on Mo or a compound. In all 26 whole reactions that were checked against tabulated enthalpies (of metal halides, carbonyls and RuO₄), all four methods put the way from the gaseous precursor to the film too far uphill, by a mean 1.6 to 1.9 eV a molecule (47% to 57% of the mean size). Their spread doesn't show this error, and how it's shared among the steps is unknown."], "members": [{"member": "Al₃Ti(110)", "rev-vdW-DF2": 0.47, "r²SCAN+rVV10": 0.53, "optB88-vdW": 0.48, "RPBE": 0.76}, {"member": "γ-TiAl(110)", "rev-vdW-DF2": 0.18, "r²SCAN+rVV10": 0.19, "optB88-vdW": 0.18, "RPBE": 0.32}], "agreement": {"margin": 0.05, "all methods but RPBE": {"on_each_member's_sign": {"agree": 2, "disagree": 0}, "on_each_pair's_order": {"agree": 1, "disagree": 0}}, "all methods": {"on_each_member's_sign": {"agree": 2, "disagree": 0}, "on_each_pair's_order": {"agree": 1, "disagree": 0}}, "r²SCAN+rVV10 against rev-vdW-DF2": {"on_each_member's_sign": {"agree": 2, "disagree": 0}, "on_each_pair's_order": {"agree": 1, "disagree": 0}, "mean_difference": 0.035, "mean_absolute_difference_as_percent_of_the_mean_size": 10.8, "mean_absolute_difference_in_changes_between_members_as_percent_of_their_mean_size": 17.2}, "optB88-vdW against rev-vdW-DF2": {"on_each_member's_sign": {"agree": 2, "disagree": 0}, "on_each_pair's_order": {"agree": 1, "disagree": 0}, "mean_difference": 0.005, "mean_absolute_difference_as_percent_of_the_mean_size": 1.5, "mean_absolute_difference_in_changes_between_members_as_percent_of_their_mean_size": 3.4}, "RPBE against rev-vdW-DF2": {"on_each_member's_sign": {"agree": 2, "disagree": 0}, "on_each_pair's_order": {"agree": 1, "disagree": 0}, "mean_difference": 0.215, "mean_absolute_difference_as_percent_of_the_mean_size": 66.2, "mean_absolute_difference_in_changes_between_members_as_percent_of_their_mean_size": 51.7}}}, {"quantity": "the barrier, as the rise from the reactants to the highest of them, the top and the products, in eV", "methods_and_checks": ["Plane-wave PAW DFT. rev-vdW-DF2 made the structures and vibrations, from starts that learned potentials proposed, and r²SCAN+rVV10, optB88-vdW and RPBE are single points on those structures. optB88-vdW is close kin to rev-vdW-DF2, so their agreement shows little, and RPBE has no dispersion, so it binds large fragments too weakly. A star marks what is adsorbed. Each fragment is alone in its cell on a clean face, where a film that grows is crowded and rough. Energies are electronic, with no zero-point energy unless they say so. Against 15 barriers of small molecules on Ru, Rh, Ir and NiAl, derived from measurements (three are those of functionals that match molecular beams, one of them RPBE), the mean absolute error was 0.41 eV (46% of the mean size) in rev-vdW-DF2, 0.50 (55%) in r²SCAN+rVV10, 0.35 (39%) in optB88-vdW and 0.16 (18%) in RPBE. On average rev-vdW-DF2 put the 7 from the gas 0.56 eV (77%) too low, the 5 splittings on the surface 0.29 eV (31%) too low and the 3 recombinations 0.28 eV (22%) too high. In rev-vdW-DF2, 29 differences between them of over 0.2 eV (0.87 on average) were 58% off, and 86% had the right sign. So rev-vdW-DF2 missed our pass mark (0.2 eV and 25%, with differences under 50% off and 85% right in sign). RPBE met it. Trends between faces are barely tested. No measured case had a halogen, a precursor or a large ligand, or was on Mo or a silicide. In all 26 whole reactions that were checked against tabulated enthalpies (of metal halides, carbonyls and RuO₄), all four methods put the way from the gaseous precursor to the film too far uphill, by a mean 1.6 to 1.9 eV a molecule (47% to 57% of the mean size). Their spread doesn't show this error, and how it's shared among the steps is unknown."], "members": [{"member": "Al₃Ti(110)", "rev-vdW-DF2": 0.54, "r²SCAN+rVV10": 0.53, "optB88-vdW": 0.54, "RPBE": 0.76}, {"member": "γ-TiAl(110)", "rev-vdW-DF2": 0.52, "r²SCAN+rVV10": 0.55, "optB88-vdW": 0.51, "RPBE": 0.6}], "agreement": {"margin": 0.05, "all methods but RPBE": {"on_each_member's_sign": {"agree": 2, "disagree": 0}, "on_each_pair's_order": {"agree": 0, "disagree": 0, "too_close_to_tell": 1}}, "all methods": {"on_each_member's_sign": {"agree": 2, "disagree": 0}, "on_each_pair's_order": {"agree": 0, "disagree": 0, "too_close_to_tell": 1}}, "r²SCAN+rVV10 against rev-vdW-DF2": {"on_each_member's_sign": {"agree": 2, "disagree": 0}, "on_each_pair's_order": {"agree": 0, "disagree": 0, "too_close_to_tell": 1}, "mean_difference": 0.01, "mean_absolute_difference_as_percent_of_the_mean_size": 3.8, "mean_absolute_difference_in_changes_between_members_as_percent_of_their_mean_size": null}, "optB88-vdW against rev-vdW-DF2": {"on_each_member's_sign": {"agree": 2, "disagree": 0}, "on_each_pair's_order": {"agree": 0, "disagree": 0, "too_close_to_tell": 1}, "mean_difference": -0.005, "mean_absolute_difference_as_percent_of_the_mean_size": 0.9, "mean_absolute_difference_in_changes_between_members_as_percent_of_their_mean_size": null}, "RPBE against rev-vdW-DF2": {"on_each_member's_sign": {"agree": 2, "disagree": 0}, "on_each_pair's_order": {"agree": 0, "disagree": 0, "too_close_to_tell": 1}, "mean_difference": 0.15, "mean_absolute_difference_as_percent_of_the_mean_size": 28.3, "mean_absolute_difference_in_changes_between_members_as_percent_of_their_mean_size": null}}}]}